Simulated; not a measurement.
{"formula": "MgSO4", "space_group": "Cmcm", "property": "Seebeck coefficient against doping and temperature", "of": {"carriers": "electrons"}, "method": {"name": "Boltzmann equation at a constant relaxation time, on r²SCAN's bands with spin–orbit coupling", "program": "The DFT code and BoltzTraP2 26.3.1"}, "notes": ["BoltzTraP2 interpolated the bands from 158 k-points that symmetry leaves distinct, and misses further points near the edges by about 1 meV.", "Each mass is that of one parabolic band with as many electrons and the same conductivity or Seebeck coefficient.", "The values without an axis are for grains of all orientations side by side.", "While one sign of carrier conducts, the coefficient depends on how the relaxation time changes with energy, and not on its length. The second set of values has scattering in proportion to the density of states, which in doped crystals missed measurements by more, nearly always falling short, and sometimes had the wrong sign.", "The highest power factor is sought among the dopings of 10¹⁷ to 10²¹ per cm³ that give the coefficient the carriers' own sign, and leave the Fermi level within 0.5 eV of the gap.", "Doping only moves the Fermi level in the static crystal's bands, which is crude at 10²¹ per cm³. Phonon drag and polarons are left out, and whether the crystal can be so doped or so heated isn't calculated.", "The remaining notes are on the crystal's structure and ground state.", "The gap in r²SCAN is typically 20 to 30% too narrow, by our tests."], "caution": "Some of these results are doubtful; see the notes after them.", "structure": {"cell": {"a": 5.184, "b": 7.899, "c": 6.464}, "sites": [["Mg", "4a", 0, 0, 0], ["S", "4c", 0, 0.351, 0.25], ["O", "8f", 0, 0.2493, 0.0621], ["O", "8g", 0.2346, 0.4622, 0.25]], "relaxed_in": "r²SCAN", "starting_structure": "a measured one from the Crystallography Open Database"}, "values": {"net_doping_per_cm3": [1e+18, 1e+19, 1e+20, 1e+21], "seebeck_coefficient_microvolt_per_K": {"300 K": [-404, -213, -68, null], "600 K": [-494, -298, -124, null], "900 K": [-547, -350, -166, null]}, "seebeck_coefficient_with_scattering_by_density_of_states_microvolt_per_K": {"300 K": [-355, -170, -45, null], "600 K": [-446, -252, -88, null], "900 K": [-498, -302, -124, null]}, "seebeck_coefficient_by_axis_microvolt_per_K": {"a": {"300 K": [-404, -213, -69, null], "600 K": [-494, -299, -124, null], "900 K": [-548, -351, -167, null]}, "b": {"300 K": [-404, -213, -68, null], "600 K": [-494, -298, -124, null], "900 K": [-547, -350, -166, null]}, "c": {"300 K": [-404, -213, -68, null], "600 K": [-493, -298, -124, null], "900 K": [-546, -350, -165, null]}}, "conductivity_over_relaxation_time_1e18_per_ohm_m_s": {"300 K": [0.056, 0.56, 5.4, null], "600 K": [0.055, 0.55, 5.3, null], "900 K": [0.054, 0.54, 5.2, null]}, "conductivity_over_relaxation_time_by_axis_1e18_per_ohm_m_s": {"a": {"300 K": [0.064, 0.64, 6.2, null], "600 K": [0.063, 0.63, 6.2, null], "900 K": [0.062, 0.62, 6.0, null]}, "b": {"300 K": [0.054, 0.54, 5.2, null], "600 K": [0.053, 0.53, 5.2, null], "900 K": [0.052, 0.52, 5.1, null]}, "c": {"300 K": [0.05, 0.5, 4.8, null], "600 K": [0.049, 0.48, 4.7, null], "900 K": [0.047, 0.47, 4.6, null]}}, "fermi_level_above_the_conduction_band_bottom_eV": {"300 K": [-0.06, 0.01, 0.15, null], "600 K": [-0.17, -0.04, 0.14, null], "900 K": [-0.3, -0.12, 0.11, null]}, "conductivity_mass_in_electron_masses": {"300 K": [0.5, 0.5, 0.52, null], "600 K": [0.51, 0.52, 0.53, null], "900 K": [0.53, 0.53, 0.54, null]}, "seebeck_mass_in_electron_masses": {"300 K": [0.5, 0.5, 0.51, null], "600 K": [0.5, 0.5, 0.51, null], "900 K": [0.51, 0.51, 0.51, null]}, "highest_power_factor_over_relaxation_time_1e10_W_per_m_K2_s": {"300 K": 3.0, "600 K": 8.2, "900 K": 15}, "doping_at_that_power_factor_per_cm3": {"300 K": 3e+19, "600 K": 9e+19, "900 K": 2e+20}, "seebeck_coefficient_at_that_power_factor_microvolt_per_K": {"300 K": -130, "600 K": -131, "900 K": -135}, "gap_of_these_bands_eV": 6.59}, "ground_state": {"method": "r²SCAN", "program": "dft", "energy_above_hull_meV_per_atom": 0, "magnetic_order": "none"}, "notes_on_the_results": {"notes": ["The bands have a gap of 6.59 eV, against a gap of 6.59 eV without spin–orbit coupling.", "Within 0.3 eV of their bottom, the conduction bands have minima at Γ (one valley).", "A null Seebeck coefficient at one doping is where the Fermi level would lie over 0.5 eV beyond the gap, which wasn't calculated."], "on_the_method": {"known_error": "In our only tests with gaps over 1 eV in r²SCAN, on three oxides and TiCoSb, whose gaps reach 2.2 eV, it fell short of all 14 measured coefficients, typically by a third."}}, "run_times": {"this_property": ["r²SCAN+SOC single point with band energies, 3 runs (12 atoms, 72 k-points): from 7 s (bands at 27 k-points) to 12 s (bands at 104 k-points) on 16 vCPUs (AMD EPYC), summing to 28 s.", "BoltzTraP2, band interpolation and Boltzmann transport (12 atoms, 8 bands, 158 irreducible k-points): 8 s on 4 vCPUs (Intel Xeon).", "BoltzTraP2, band interpolation and search for valleys (12 atoms, 8 bands, 158 irreducible k-points): 4 s on 4 vCPUs (Intel Xeon).", "Together these used 8.3 vCPU-minutes."]}}